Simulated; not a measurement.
{"film": "amorphous InGaZnO₄ of low density (4.75 g/cm³)", "defect": "an oxygen vacancy", "method": "Plane-wave PAW DFT in VASP 6.6.1, with the potentials In_d, Ga_d_GW, Zn, O and H, at 450 eV, in a periodic amorphous cell of about 72 metal atoms, made self-consistent at the one k-point (¼, ¼, ¼). Each run begins with a rough one in PBEsol, which in a charged cell gives a BRMIX warning, as it starts from neutral atoms. Every run is a single point at a structure that r²SCAN relaxed in our DFT code, in a cell that a learned potential had quenched. A defect's structure is a minimum from a search about one site. It needn't be the lowest there, nor its charge the stable one. The cell has one defect for about 100 O, and a uniform background cancels any charge. Its O are matched to the perfect film's by the least movement, which also names any vacant site, and a distance from the defect is from the nearest of that site and its H. r²SCAN and LAK are meta-GGAs, and HSE06 is a screened hybrid. A quadrupole coupling, as NMR sees it, is C_Q = eQV_zz/h, where V_zz is the largest principal value in size of the electric field gradient at the nucleus, with the atoms at rest and no spin. η is that tensor's asymmetry, from 0 to 1, and near 1 the sign of C_Q means little. Q is 2.85783 for ²H, −25.58 for ¹⁷O, 772 for ¹¹⁵In, 107 for ⁷¹Ga and 122 for ⁶⁷Zn, in mb (Pyykkö, Mol. Phys. 116, 1328, 2018), the last good to 8%. The cores are frozen, so their polarisation is left out. The atoms described are any H, any hydroxyl's O, the nearest metal to any H on metal and, where electrons are trapped, the nearby metal or pair of metals whose spheres gain most s electrons in r²SCAN. Beside an H, those must also match the metals that hold the electrons in our DFT code. If that leaves no O or no metal, the most changed one is added, which is that within 4 Å whose 1s level the defect moves most, up or down. In, Ga and Zn count as bonded to O within 2.65, 2.35 and 2.5 Å, and to H within 2.45, 2.2 and 2.25, and H to O within 1.3.", "film's_making": "The film is modelled by 8 cubic, periodic and stoichiometric cells of 168 atoms, with no surface and no hydrogen of their own. A learned potential cooled each from a melt, at 10 K/ps from 1,900 to 700 K, in a swollen box that it then released, which left it less dense, with wider voids. r²SCAN relaxed the cells to zero pressure, though a cube keeps a shear stress of about 1 GPa, and aged them: it put a vacancy (neutral, and +2) or a proton at each O, or a hydride beside each metal atom, relaxed, undid that and relaxed again, and kept any form that was over 0.04 eV lower with no O–O or metal–metal bond. A wider search can still find lower ones. A sputtered or ALD film isn't made so, and its structure may differ.", "known_errors": "Against PySCF's r²SCAN with all electrons in 11 small molecules, the gradients at In, Ga and Zn were on average 10 to 12% too small with the usual potentials, and 2 to 4% with semicore ones, which free the next s and p shells. With either they were about 4% too small at O, and 3% too large at H. In four cells of amorphous InGaZnO₄, semicore potentials raised In's by 10%, Ga's by 9% and Zn's by 4%. No value here is corrected for that. In five defects' cells with the usual potentials, a cutoff of 600 eV or four k-points moved an element's in r²SCAN by under 1% on average. No larger cell was tried, and no second code has repeated a film.", "lab_check": "Against seven measured couplings of Zn, Ga and O in crystalline oxides and hydroxides, r²SCAN's median miss was 20%, which misses our bar of 15%, LAK's 20% and HSE06's 18%. r²SCAN's were 20 to 26% too small at three Ga, 43% at the one Zn, and up to 17% too large at three O. With semicore potentials, which we tried afterwards, its median miss was 18%. We found none at In or H, or in a film.", "series": "Quadrupole couplings: oxygen vacancies in amorphous InGaZnO₄ of low density (4.75 g/cm³)", "cell": {"name": "cell 2, site 110", "atoms_with_no_defect": "In24 Ga24 Zn24 O96", "side_Å": 13.91, "film's_density_g/cm³": 4.75}, "charge": "+2", "metals_about_the_vacant_site_in_the_perfect_film": "InGaZn", "atoms_within_4_Å_of_the_defect_or_described_below,_by_their_numbers_in_this_cell,_xyz_in_Å": "the vacant site: 0.00 0.00 0.00; O 86: 1.55 -0.52 0.47; Zn 53: 1.45 1.27 -0.39; In 14: 0.93 -1.64 -1.24; O 89: 1.24 0.27 -2.21; O 143: -1.32 -1.28 1.99; O 144: -2.48 1.17 0.01; Ga 42: -2.40 0.26 1.58; O 133: 0.41 2.91 0.01; Zn 65: -2.85 0.12 -1.51; O 104: -2.58 -1.72 -0.93; O 124: -1.26 1.21 2.75; O 123: -0.27 -3.23 -0.41; Ga 39: -0.34 -0.32 3.28; Ga 40: 2.40 -1.14 2.00; Zn 69: -1.63 2.91 -0.17; Zn 48: -1.18 -3.20 1.28; O 155: -0.14 -2.43 -2.86; O 102: 1.44 -0.49 3.44; Ga 36: 0.40 1.09 -3.62; O 156: 2.75 2.37 -1.39; Ga 30: -1.68 -2.98 -1.99; O 126: -1.24 1.95 -3.22; O 161: 2.83 -2.05 -1.92", "nuclei": [{"nucleus": "¹⁷O of atom 86", "is": "the most changed O within 4 Å", "neighbours_(and_how_many_O_each_metal_has)": "Ga at 1.86 Å (4 O), Zn at 1.99 Å (4 O), In at 2.13 Å (5 O)", "from_the_defect_Å": 1.7, "in_the_perfect_film": "Ga at 1.83 Å (4 O), In at 2.14 Å (6 O), In at 2.14 Å (5 O)", "moved_from_there_Å": 1.26, "in_the_perfect_film_in_r²SCAN": {"C_Q_MHz": 4.93, "η": 0.35}, "C_Q_MHz": {"r²SCAN": 5.65, "LAK": 5.29, "HSE06": 5.85}, "η": {"r²SCAN": 0.49, "LAK": 0.47, "HSE06": 0.51}}, {"nucleus": "¹¹⁵In of atom 14", "is": "the most changed metal within 4 Å", "neighbours": "O at 2.07, 2.10, 2.13, 2.15 and 2.17 Å; nearest metal Ga at 3.02 Å", "from_the_defect_Å": 2.26, "in_the_perfect_film": "O at 2.11, 2.13, 2.13, 2.14, 2.28 and 2.30 Å; nearest metal Zn at 3.05 Å", "moved_from_there_Å": 0.13, "in_the_perfect_film_in_r²SCAN": {"C_Q_MHz": 212, "η": 0.45}, "C_Q_MHz": {"r²SCAN": 199, "LAK": 196, "HSE06": 211}, "η": {"r²SCAN": 0.66, "LAK": 0.65, "HSE06": 0.67}}], "other_atoms_within_4_Å": {"columns": "the atom (and its neighbours), its distance from the defect in Å, C_Q in MHz in the perfect film in r²SCAN, the same here in r²SCAN, LAK and HSE06, and η here in r²SCAN", "rows": ["Zn 53 (4 O) 1.97 43.9 26.3 26.8 26.9 0.47", "O 89 (In2GaZn) 2.55 4.18 -3.63 -3.41 -3.78 0.74", "O 143 (Ga3Zn) 2.71 -1.60 1.86 1.71 1.91 0.41", "O 144 (GaZn2) 2.74 5.04 5.38 4.93 5.55 0.41", "Ga 42 (4 O) 2.89 26.9 25.3 25.3 26.4 0.71", "O 133 (Zn4) 2.94 3.13 2.66 2.45 2.73 0.51", "Zn 65 (3 O) 3.23 50.0 50.6 51.3 51.3 0.44", "O 104 (GaZn2) 3.24 4.50 4.47 4.32 4.57 0.07", "O 124 (InGa2) 3.26 6.33 5.70 5.39 5.88 0.39", "O 123 (In2GaZn) 3.26 -1.05 1.43 -1.27 1.60 0.96", "Ga 39 (4 O) 3.31 23.7 -24.7 -24.7 -25.8 0.74", "Ga 40 (4 O) 3.33 13.3 13.9 13.6 14.2 0.66", "Zn 69 (4 O) 3.34 23.2 23.5 23.8 24.0 0.64", "Zn 48 (4 O) 3.65 34.1 41.7 42.5 42.0 0.68", "O 155 (InGa2) 3.76 4.86 4.39 4.01 4.59 0.30", "O 102 (Ga2Zn) 3.77 5.87 5.61 5.17 5.78 0.60", "Ga 36 (4 O) 3.80 15.6 -15.3 -15.4 -15.9 0.80", "O 156 (InZn2) 3.89 4.02 2.86 2.65 3.02 0.94", "Ga 30 (5 O, was 4 O) 3.96 27.5 -27.5 -27.7 -28.6 0.90", "O 126 (InGa2) 3.96 4.12 3.72 3.49 3.87 0.11", "O 161 (In2Ga) 3.99 4.55 4.49 4.06 4.77 0.43"]}, "run_times": ["r²SCAN ground state, with core levels and field gradients, in VASP, 2 runs (167 to 168 atoms): 542 to 849 s each on 16 vCPUs (AMD EPYC, Intel Xeon).", "LAK ground state, with core levels and field gradients, in VASP (167 atoms): 1,008 s on 16 vCPUs (AMD EPYC).", "HSE06 ground state, with core levels and field gradients, in VASP (167 atoms): 4,502 s on 16 vCPUs (AMD EPYC)."]}